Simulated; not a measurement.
{"material": "amorphous SiO₂/largely crystalline HfO₂ with an oxide layer of 75% Sr and 25% Ti", "family": "dipole layers between amorphous silica and largely crystalline hafnia", "design": {"dopant": "Ti", "codopant": "Sr", "share": 75}, "added_cations_1e14_per_cm2": {"Sr": 5.44, "Ti": 1.81}, "method": "Learned potentials made this structure. NEP89 quenched the two films, and PET-MAD relaxed them, and then, with every mass set to 25 u, melted the middle of the stack at 5000 K, held it at 3200 K for 4.5 ps, cooled it to 1400 K in 9 ps and then to 100 K, and relaxed it. r²SCAN at 500 eV (PAW, Γ point, dipole correction) then relaxed it for up to 12 steps, towards 0.12 eV/Å. Atoms tagged 0 stayed where the potentials put them, and those tagged 2 moved as one body. The undoped stacks' and crystalline oxides' values were calculated beforehand in the DFT code, with the same PAW files. A threshold shift is the vacuum step of a blank, which is the same stack with a layer of HfO₂, less this stack's.", "check_against_measurements": "This method missed its check: for six elements, differences between mean shifts were 0.32 V off, where 0.25 was allowed and predicting no change gives 0.44. That supports a large change's direction, and not its size. The other quantities are unchecked. Measured with Sr alone, in other stacks: the most negative of five caps of unknown dose (Kirsch et al., Applied Physics Letters, 2008), whose shifts were 0.25 to 0.6 V in size (Sivasubramani et al., VLSI Symposium 2007). Measured with Ti alone, in other stacks: about +0.25 V for 1 nm of its oxide (Maeng et al., Applied Physics Letters 96, 082905, 2010).", "limits": "There is no silicon channel, gate metal or fixed charge, and the layer was put at the interface by hand. The potentials have no explicit long-range electrostatics. PET-MAD's energies favour large dipoles more than r²SCAN's do, so it probably exaggerates differences between layers. The slab's free faces can set its gap. The melt's height is fixed by an assumed volume for each oxide, which the added thickness mostly repeats.", "note": "This is one small glass. Its step scatters from glass to glass by 0.6 to 1.2 V, depending on the layer, so only the mean of many is a prediction. A state's shares are as the DFT code divides it among the atoms, and another division would give other shares.", "zero_of_the_shifts": "The blank only adds HfO₂ to HfO₂, which should shift nothing, yet its vacuum step lies 0.26 ± 0.05 V from that of the stack with no layer, for an unknown cause. So the zero of these shifts is unsure by about that much, and those from the blank were mostly more negative than the measured ones.", "threshold_shift_of_all_cells_V": {"mean": -0.927, "standard_error": 0.08, "cells": 128, "mean_from_the_stack_with_no_layer": -0.662}, "r2SCAN": {"vacuum_step_hafnia_less_silica_eV": 0.809, "slab_gap_eV": 3.064, "highest_filled_state_shares": {"O": 0.96, "Si": 0.0, "Hf": 0.04, "Ti": 0.0, "Sr": 0.0}, "lowest_empty_state_shares": {"O": 0.27, "Si": 0.01, "Hf": 0.05, "Ti": 0.65, "Sr": 0.03}, "threshold_shift_V": -1.98, "largest_force_left_eV_per_angstrom": 0.077, "dopants": {"Sr": {"effective_coordination_number": 5.3, "oxygen_bond_angstrom": 2.539, "share_of_its_oxygens_on_Si": 0.41, "share_of_its_oxygens_on_Hf": 0.67}, "Ti": {"effective_coordination_number": 4.03, "oxygen_bond_angstrom": 1.847, "share_of_its_oxygens_on_Si": 0.11, "share_of_its_oxygens_on_Hf": 0.78}}, "Si_O_Si_bridges": 44, "oxygens_on_one_Si": 8, "O_O_bonds": 0}, "structure_from_the_learned_potentials": {"cell_angstrom": [10.5, 10.5, 29.0], "elements": "O O O O O Si Si O O O O O O O Si O O Si O O O Si Si Si Si O O Si O O O Si O Si O O O O O O O Si O O O Si O Si O O Si Si O O Si O Si O O Si Si O O O Si O Si O O Si O Si Hf Hf Hf Hf Hf O O O O Hf O O Hf O Hf Hf Hf O O O O Hf O Hf O O O O O O O O O O O O O O O Hf Hf O Hf O Hf O O O Hf O Hf O O O O Hf O Hf O Hf Hf Hf O O O O O O O O O Hf O Ti O O Ti O Sr Sr O Sr Sr Sr O O Sr O O O", "tags": "111011110011111000011110100010110000011011011000010000010010110001100001212121212122212122111222111222212211211212212212111122111111212212212211111111111111111111", "positions_angstrom": [[2.291, 7.563, 10.387], [3.072, 4.33, 15.443], [1.994, 4.81, 10.086], [6.349, 4.383, 5.732], [6.78, 9.091, 9.113], [1.702, 3.408, 15.384], [1.899, 1.138, 13.221], [2.181, 2.509, 14.035], [3.03, 7.819, 6.085], [0.044, 4.913, 8.463], [7.454, 9.043, 11.622], [8.5, 1.263, 11.337], [5.401, 0.108, 11.038], [5.74, 2.72, 13.942], [2.619, 6.063, 10.932], [4.617, 9.996, 6.253], [5.6, 1.878, 5.739], [1.66, 4.864, 8.519], [2.139, 3.711, 7.487], [3.329, 1.115, 12.332], [5.08, 8.092, 10.823], [8.004, 2.766, 10.885], [2.47, 8.834, 9.387], [7.954, 4.515, 5.997], [5.591, 6.54, 10.768], [3.749, 8.804, 8.434], [10.024, 2.492, 7.418], [2.183, 3.877, 5.866], [6.584, 2.766, 10.041], [4.959, 3.397, 7.812], [9.873, 9.72, 12.164], [10.021, 0.63, 11.385], [3.728, 3.622, 5.436], [8.817, 10.15, 6.133], [9.662, 0.844, 5.401], [1.021, 2.878, 5.271], [1.15, 9.013, 8.431], [1.826, 2.351, 16.655], [6.457, 6.484, 9.377], [2.187, 6.271, 7.924], [1.706, 10.356, 14.135], [3.859, 0.699, 10.865], [5.723, 0.973, 8.211], [9.288, 7.147, 12.254], [9.451, 8.465, 9.892], [6.803, 7.678, 8.284], [1.872, 5.429, 5.458], [10.202, 9.527, 8.915], [5.679, 7.827, 7.115], [2.78, 10.122, 10.339], [5.149, 3.364, 6.184], [10.038, 2.383, 5.791], [9.385, 9.998, 7.634], [8.171, 4.303, 7.612], [5.798, 0.552, 6.629], [4.072, 2.028, 9.948], [9.48, 3.697, 8.36], [8.848, 3.365, 5.251], [10.466, 0.352, 9.851], [4.233, 8.568, 6.92], [6.195, 9.243, 10.615], [9.157, 3.269, 9.865], [7.244, 10.468, 6.25], [8.555, 5.945, 5.48], [9.135, 7.288, 6.2], [0.66, 1.475, 12.17], [5.38, 2.35, 9.001], [8.223, 7.359, 7.558], [0.26, 7.228, 6.377], [1.817, 6.752, 6.413], [8.934, 8.699, 5.398], [9.038, 8.474, 11.494], [0.88, 1.355, 23.313], [7.741, 1.308, 16.805], [3.475, 3.105, 22.228], [8.743, 8.31, 18.92], [8.723, 6.605, 22.205], [3.994, 1.345, 18.139], [2.359, 4.854, 21.933], [9.535, 1.547, 17.594], [7.604, 4.856, 21.92], [2.42, 4.982, 19.694], [4.846, 3.109, 23.702], [7.288, 10.099, 23.738], [6.14, 1.353, 23.324], [8.776, 10.105, 20.002], [3.476, 6.607, 22.225], [6.323, 8.903, 16.954], [8.721, 10.105, 22.204], [2.032, 3.102, 23.749], [8.84, 3.106, 20.093], [2.147, 5.938, 12.444], [4.211, 5.672, 10.745], [6.14, 4.855, 23.322], [10.09, 3.104, 23.68], [0.885, 4.852, 23.315], [10.27, 8.118, 17.674], [2.1, 7.329, 15.993], [0.88, 3.541, 19.249], [4.885, 1.361, 21.743], [4.886, 8.355, 21.741], [7.289, 6.605, 23.736], [2.031, 6.605, 23.742], [2.289, 8.49, 18.502], [7.605, 8.354, 21.917], [10.132, 1.358, 21.723], [0.988, 0.61, 19.051], [7.727, 5.285, 14.61], [10.133, 8.359, 21.725], [8.163, 9.755, 17.321], [7.326, 7.325, 17.94], [6.142, 8.352, 23.32], [7.562, 3.276, 14.281], [7.288, 3.106, 23.738], [0.884, 8.356, 23.313], [6.708, 1.691, 18.515], [3.474, 10.108, 22.224], [4.844, 10.108, 23.696], [7.262, 3.316, 16.307], [2.03, 10.106, 23.746], [2.184, 2.055, 18.646], [3.593, 6.571, 20.132], [5.257, 0.897, 19.572], [5.461, 5.139, 16.949], [10.091, 6.606, 23.679], [4.844, 6.606, 23.701], [8.943, 5.08, 17.694], [7.378, 5.579, 16.607], [3.637, 10.162, 20.16], [3.85, 6.137, 16.33], [0.8, 6.159, 19.352], [9.671, 4.88, 19.472], [8.722, 3.106, 22.205], [9.679, 1.336, 19.565], [2.357, 1.357, 21.93], [10.133, 4.853, 21.727], [2.651, 5.504, 17.803], [2.36, 8.359, 21.932], [4.883, 4.86, 21.742], [8.772, 6.625, 20.075], [10.088, 10.111, 23.678], [7.604, 1.354, 21.927], [8.288, 1.452, 14.761], [4.096, 8.383, 19.38], [0.339, 4.1, 15.006], [6.052, 7.076, 13.839], [6.065, 0.202, 16.027], [6.801, 7.514, 15.489], [1.373, 7.204, 17.763], [4.495, 6.269, 14.351], [3.995, 4.147, 13.069], [4.86, 2.748, 16.404], [3.36, 3.163, 19.99], [10.117, 5.151, 12.977], [2.747, 8.136, 13.72], [6.459, 0.246, 13.6], [5.285, 8.615, 13.529], [4.578, 7.831, 17.378], [0.455, 10.339, 16.543], [6.309, 6.157, 12.143], [8.089, 3.612, 12.243], [5.811, 9.537, 18.952]]}, "structure_after_r2SCAN": {"cell_angstrom": [10.5, 10.5, 29.0], "elements": "O O O O O Si Si O O O O O O O Si O O Si O O O Si Si Si Si O O Si O O O Si O Si O O O O O O O Si O O O Si O Si O O Si Si O O Si O Si O O Si Si O O O Si O Si O O Si O Si Hf Hf Hf Hf Hf O O O O Hf O O Hf O Hf Hf Hf O O O O Hf O Hf O O O O O O O O O O O O O O O Hf Hf O Hf O Hf O O O Hf O Hf O O O O Hf O Hf O Hf Hf Hf O O O O O O O O O Hf O Ti O O Ti O Sr Sr O Sr Sr Sr O O Sr O O O", "tags": "111011110011111000011110100010110000011011011000010000010010110001100001212121212122212122111222111222212211211212212212111122111111212212212211111111111111111111", "positions_angstrom": [[2.292, 7.565, 10.372], [3.153, 4.311, 15.42], [2.007, 4.811, 10.076], [6.349, 4.383, 5.732], [6.774, 9.098, 9.088], [1.773, 3.408, 15.408], [1.899, 1.153, 13.217], [2.182, 2.522, 14.022], [3.03, 7.819, 6.085], [0.044, 4.913, 8.463], [7.453, 9.078, 11.586], [8.498, 1.276, 11.335], [5.378, 0.108, 10.995], [5.754, 2.742, 13.892], [2.624, 6.067, 10.928], [4.617, 9.996, 6.253], [5.6, 1.878, 5.739], [1.66, 4.864, 8.519], [2.139, 3.711, 7.487], [3.322, 1.121, 12.318], [5.085, 8.089, 10.791], [8.014, 2.78, 10.885], [2.469, 8.839, 9.388], [7.954, 4.515, 5.997], [5.598, 6.538, 10.755], [3.749, 8.804, 8.434], [10.024, 2.492, 7.418], [2.183, 3.877, 5.866], [6.585, 2.768, 10.039], [4.959, 3.397, 7.812], [9.874, 9.723, 12.148], [10.017, 0.637, 11.385], [3.728, 3.622, 5.436], [8.817, 10.15, 6.133], [9.662, 0.844, 5.401], [1.021, 2.878, 5.271], [1.15, 9.013, 8.431], [1.915, 2.338, 16.654], [6.461, 6.479, 9.356], [2.187, 6.271, 7.924], [1.724, 10.363, 14.12], [3.843, 0.71, 10.853], [5.723, 0.973, 8.211], [9.248, 7.167, 12.249], [9.448, 8.463, 9.879], [6.803, 7.678, 8.284], [1.872, 5.429, 5.458], [10.202, 9.527, 8.915], [5.679, 7.827, 7.115], [2.761, 10.142, 10.317], [5.149, 3.364, 6.184], [10.038, 2.383, 5.791], [9.385, 9.998, 7.634], [8.171, 4.303, 7.612], [5.798, 0.552, 6.629], [4.062, 2.037, 9.932], [9.48, 3.697, 8.36], [8.848, 3.365, 5.251], [10.451, 0.357, 9.843], [4.233, 8.568, 6.92], [6.187, 9.25, 10.594], [9.161, 3.236, 9.842], [7.244, 10.468, 6.25], [8.555, 5.945, 5.48], [9.135, 7.288, 6.2], [0.662, 1.481, 12.159], [5.38, 2.35, 9.008], [8.223, 7.359, 7.558], [0.26, 7.228, 6.377], [1.817, 6.752, 6.413], [8.934, 8.699, 5.398], [9.028, 8.489, 11.482], [0.872, 1.419, 23.231], [7.795, 1.293, 16.726], [3.467, 3.169, 22.146], [8.757, 8.349, 18.873], [8.715, 6.669, 22.123], [4.058, 1.394, 18.126], [2.351, 4.917, 21.85], [9.582, 1.527, 17.505], [7.596, 4.92, 21.838], [2.45, 5.018, 19.637], [4.838, 3.173, 23.619], [7.28, 10.163, 23.656], [6.132, 1.417, 23.242], [8.787, 10.169, 19.914], [3.468, 6.67, 22.143], [6.346, 8.916, 16.899], [8.713, 10.168, 22.122], [2.024, 3.166, 23.667], [8.839, 3.16, 20.003], [2.162, 5.958, 12.439], [4.214, 5.68, 10.718], [6.132, 4.918, 23.239], [10.082, 3.168, 23.598], [0.877, 4.916, 23.233], [10.28, 8.127, 17.621], [2.124, 7.316, 15.916], [0.908, 3.55, 19.201], [4.877, 1.425, 21.661], [4.878, 8.419, 21.659], [7.281, 6.669, 23.654], [2.023, 6.669, 23.66], [2.302, 8.529, 18.373], [7.597, 8.418, 21.835], [10.124, 1.422, 21.641], [1.009, 0.631, 19.024], [7.86, 5.296, 14.568], [10.125, 8.423, 21.643], [8.185, 9.755, 17.242], [7.356, 7.34, 17.865], [6.134, 8.416, 23.238], [7.574, 3.291, 14.253], [7.28, 3.17, 23.656], [0.876, 8.42, 23.23], [6.758, 1.68, 18.42], [3.466, 10.172, 22.142], [4.836, 10.172, 23.614], [7.315, 3.324, 16.255], [2.022, 10.169, 23.663], [2.235, 2.06, 18.659], [3.587, 6.637, 20.045], [5.328, 0.918, 19.534], [5.523, 5.165, 16.872], [10.083, 6.67, 23.597], [4.836, 6.67, 23.619], [9.015, 5.12, 17.61], [7.443, 5.62, 16.555], [3.655, 10.225, 20.066], [3.896, 6.151, 16.304], [0.836, 6.189, 19.277], [9.702, 4.917, 19.407], [8.714, 3.17, 22.123], [9.702, 1.395, 19.497], [2.349, 1.421, 21.848], [10.125, 4.917, 21.645], [2.691, 5.514, 17.741], [2.352, 8.422, 21.85], [4.875, 4.923, 21.66], [8.793, 6.658, 19.992], [10.08, 10.174, 23.596], [7.596, 1.418, 21.844], [8.292, 1.463, 14.655], [4.096, 8.437, 19.311], [0.415, 4.125, 15.089], [6.06, 7.11, 13.798], [6.075, 0.205, 15.952], [6.851, 7.534, 15.409], [1.381, 7.208, 17.688], [4.514, 6.295, 14.305], [3.99, 4.162, 13.088], [4.926, 2.757, 16.416], [3.391, 3.22, 19.944], [10.098, 5.255, 13.167], [2.772, 8.148, 13.716], [6.428, 0.278, 13.57], [5.274, 8.64, 13.467], [4.603, 7.846, 17.309], [0.58, 10.317, 16.575], [6.335, 6.16, 12.11], [8.116, 3.656, 12.211], [5.842, 9.546, 18.887]]}, "run_times": ["melt and quench of 2 cells with the learned potential PET-MAD, 64 runs (162 atoms): 2,042 to 5,028 s each on 4 vCPUs (AMD EPYC, Intel Xeon).", "r²SCAN relaxation, 128 runs (162 atoms): 118 to 1,230 s each on 16 vCPUs (AMD EPYC, Intel Xeon).", "HSE06 single point, 4 runs (162 atoms): 370 to 527 s each on 16 vCPUs (AMD EPYC)."]}